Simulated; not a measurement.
{"formula": "AlSiS", "space_group": "R-3m", "property": "relaxed structure and formation energy", "method": {"name": "r²SCAN+rVV10", "program": "dft", "known_error": "On layered crystals in our tests, it missed measured formation enthalpies by 0.08 eV per atom and volumes by 1.9% on average. Its competing phases and elements may have used one too. Put on one zero, their energies agreed within 0.13 meV per atom in nine of ten, but about one magnetic run in fifty ended in another state."}, "notes": ["The hull is built from a list of measured and predicted phases of these elements, in the same method. Most of those were relaxed by a learned potential and then loosely by DFT, which in a few left the potential's cell as it was.", "The formation energy is relative to fcc Al, diamond Si and orthorhombic S₈.", "Our list of phases has no other structure of this formula, so none was compared."], "caution": "Some of these results are doubtful; see the notes after them.", "structure": {"cell": {"a": 3.698, "c": 32.563}, "sites": [["Al", "6c", 0, 0, 0.2544], ["Si", "6c", 0, 0, 0.1799], ["S", "6c", 0, 0, 0.3828]], "relaxed_in": "r²SCAN+rVV10", "before_relaxation": {"source": "a calculated one from the Alexandria database", "space_group": "R-3m", "cell": {"a": 3.72, "c": 35.118}, "sites": [["Al", "6c", 0, 0, 0.2484], ["Si", "6c", 0, 0, 0.1789], ["S", "6c", 0, 0, 0.3904]]}}, "values": {"formation_energy_eV_per_atom": -0.676, "energy_above_hull_meV_per_atom": 24, "cohesive_energy_eV_per_atom": 4.56, "band_gap_eV": 1.1, "gap_is_direct": false, "least_direct_gap_eV": 1.86, "density_g_per_cm3": 2.25, "volume_Å3_per_atom": 21.43, "magnetic_order": "none", "dimensions_of_bonding": 2, "is_polar": false, "nearest_neighbours_Å": {"Si–Si": 2.3, "Al–S": 2.34}, "neighbours": {"Al": "3 S at 2.34 Å and 1 Si at 2.43 Å [AlS₃Si tetrahedron, angles 104 to 114°]", "Si": "3 Si at 2.30 Å and 1 Al at 2.43 Å", "S": "3 Al at 2.34 Å"}, "shortest_distances_of_other_pairs_Å": {"Al–Al": 3.7}, "lowest_mixture_of_other_formulas": [{"formula": "Al2S3", "space_group": "I4_1/amd", "share_of_atoms": 0.556, "formation_energy_eV_per_atom": -1.26, "structure_is_from": "the Materials Project"}, {"formula": "Si", "share_of_atoms": 0.333}, {"formula": "Al", "share_of_atoms": 0.111}], "energy_above_that_mixture_meV_per_atom": 24}, "notes_on_the_results": {"notes": ["DFT reaches this structure both by itself and after a learned potential has taken the relaxation's first steps. No distortion of lower symmetry was looked for, except any that an order of spins or orbitals brings, so the crystal may be unstable against one.", "Through its 3 S, Al shares corners with 6 Al (Al–S–Al 104°). That count leaves out Si.", "The strongest bonds, judged by their lengths, form layers, and the shortest contact between those is S–S at 3.86 Å.", "No moments survive from a start with parallel spins.", "The band gap is indirect, from Γ to the zone-boundary point k = (0, 0.5, 1). The least direct gap lies at the zone-boundary point k = (0, 0, 1.5). Here k is in the reciprocal axes of the conventional cell.", "At its size, the gap in r²SCAN+rVV10 is typically 20 to 40% too narrow, by our tests, and can be under half the real one."]}, "run_times": {"relaxation_and_ground_state": ["The learned potential PET-MAD, first guess at the structure, which DFT may not use (6 atoms): 9 s on 4 vCPUs (Intel Xeon).", "r²SCAN+rVV10 single point, 2 runs (6 atoms, 100 k-points, spin-polarised): 5 s each on 4 vCPUs (AMD EPYC).", "r²SCAN+rVV10 relaxation, 3 runs (6 atoms): from 6 s (128 k-points, 7 steps) to 7 s (64 k-points, 5 steps) on 4 vCPUs (AMD EPYC), summing to 20 s.", "r²SCAN+rVV10 relaxation (6 atoms, 432 k-points, 5 steps): 6 s on 16 vCPUs (AMD EPYC).", "r²SCAN+rVV10 single point with band energies, 2 runs (6 atoms, 100 k-points): 4 s (bands at 59 k-points) and 6 s (bands at 18 k-points) on 4 vCPUs (AMD EPYC).", "Together these used 4.9 vCPU-minutes."]}}